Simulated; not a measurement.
{"formula": "SrZrTe4", "space_group": "Cmcm", "property": "plasma frequency and Fermi velocity", "method": {"name": "r²SCAN+rVV10", "program": "The DFT code and BoltzTraP2 26.3.1", "known_error": "In our tests on 28 metals, its plasma frequencies missed the measured ones by 13% in the median and were mostly too high, most of all in the magnets Fe and FeSn, at 1.7 and 2.6 times the measured."}, "notes": ["BoltzTraP2 interpolated the bands from 5004 irreducible k-points. The sums over the Fermi surface are at 300 K, without spin–orbit coupling. The plasma frequency is Drude's, unscreened. All electrons are taken to have one mean free path λ, which isn't calculated. Correlations that make electrons heavier are left out."], "caution": "Some of these results are doubtful; see the notes after them.", "structure": {"cell": {"a": 5.679, "b": 23.68, "c": 5.883}, "sites": [["Sr", "4c", 0, 0.1311, 0.25], ["Zr", "4c", 0, 0.4182, 0.25], ["Te", "4c", 0, 0.5456, 0.25], ["Te", "4c", 0, 0.9332, 0.25], ["Te", "8f", 0, 0.3102, 0.0078]], "relaxed_in": "r²SCAN+rVV10", "starting_structure": "a calculated one from the Open Quantum Materials Database"}, "values": {"plasma_frequency_eV": 2.76, "rms_fermi_velocity_1e5_m_per_s": 4.7, "resistivity_times_mean_free_path_1e-16_ohm_m2": 42.5, "lowest_plasma_frequency_eV": 0.99, "highest_plasma_frequency_eV": 4.52, "resistivity_times_mean_free_path_along_best_axis_1e-16_ohm_m2": 19.8, "resistivity_times_mean_free_path_along_worst_axis_1e-16_ohm_m2": 124}, "ground_state": {"method": "r²SCAN+rVV10", "program": "dft", "energy_above_hull_meV_per_atom": 116, "magnetic_order": "none"}, "notes_on_the_results": {"notes": ["The plasma frequency is 4.52 eV along c, 1.19 along a and 0.99 along b, with a root mean square of 2.76. On their own k-mesh, these sums have 0.43 states per eV and atom at the Fermi level.", "The resistivity times λ is 19.8 × 10⁻¹⁶ Ω m² along c, 82.0 along a and 124 along b, with a harmonic mean of 42.5.", "Its free electrons move almost only along one direction. Such a metal often opens a gap by a Peierls distortion, which needs a larger cell or less symmetry than the relaxation allows."]}, "run_times": {"this_property": ["r²SCAN+rVV10 single point with band energies, 15 runs (12 atoms, 189 k-points): from 12 s (bands at 112 k-points) to 1.9 min (bands at 1,251 k-points) on 16 vCPUs, summing to 13 min.", "BoltzTraP2, band interpolation and Boltzmann transport, 5 runs (12 atoms, 5 bands): from 4 s (50 irreducible k-points) to 20 s (1,734 irreducible k-points) on 4 vCPUs (AMD EPYC), summing to 39 s.", "BoltzTraP2, band interpolation and Boltzmann transport (12 atoms, 5 bands, 5,004 irreducible k-points): 88 s on 32 vCPUs (AMD EPYC).", "Together these used 4.3 vCPU-hours."]}}